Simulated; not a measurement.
{"formula": "NiIrSe6", "space_group": "P-1", "property": "refractive index and optical absorption", "method": {"name": "r²SCAN by independent particles, moved to HSE06's gap, without excitons, local fields, phonons or spin–orbit coupling", "program": "dft", "known_error": "We have no test on magnets, and in our tests on 54 other crystals with direct gaps over 1.2 eV, it missed the refractive index measured below the gap by 3% on average."}, "notes": ["The onsets share the error of HSE06's gap. We have no test on such magnets, and in our tests on 44 magnetic insulators of 3d metals HSE06 missed the measured gap by 0.7 eV on average.", "The remaining notes are on the crystal's structure and ground state.", "r²SCAN can choose the wrong magnetic order, or give one to a crystal that really has none."], "caution": "Some of these results are doubtful; see the notes after them.", "values": {"refractive_index_at_long_wavelengths": 3.59, "electronic_permittivity": 12.9, "refractive_index_at_589_nm": 4.0, "refractive_index_at_589_nm_by_polarisation": {"at 36° from c": 3.16, "at 17° from a": 4.31, "at 19° from b": 4.41}, "birefringence_at_long_wavelengths": 0.604, "birefringence_at_589_nm": 1.245, "abbe_number": null, "onset_of_direct_absorption_at_1_per_μm_eV": 1.08, "onset_above_band_gap_eV": 0.2, "onset_of_direct_absorption_at_10_per_μm_eV": 1.11, "direct_absorption_at_589_nm_per_μm": 12, "efficiency_of_an_ideal_solar_cell_0.5_μm_thick_by_direct_absorption_percent": 24.5}, "structure": {"cell": {"a": 5.804, "b": 5.827, "c": 5.994, "alpha": 100.96, "beta": 111.43, "gamma": 91.23}, "sites": [["Ni", "1a", 0, 0, 0], ["Ir", "1e", 0.5, 0.5, 0], ["Se", "2i", 0.064, 0.3397, 0.8804], ["Se", "2i", 0.3201, 0.8608, 0.8783], ["Se", "2i", 0.4401, 0.3436, 0.5656]], "relaxed_in": "r²SCAN", "starting_structure": "a calculated one from the Alexandria database"}, "ground_state": {"method": "r²SCAN", "program": "dft", "energy_above_hull_meV_per_atom": 65, "magnetic_order": "antiferromagnetic"}, "notes_on_the_results": {"notes": ["Every transition is moved up by 0.64 eV, which makes the least direct gap 1.08 eV, as in HSE06. The band gap in HSE06 is 0.89 eV, and without phonons nothing is absorbed between the two.", "The transition across r²SCAN's least direct gap is weak: its Kane energy 2|p|²/m is 0.08 eV, as a mean over polarisations. The first transition at that point whose mean Kane energy is 1 eV or more lies 2.16 eV higher. But absorption is strong just above that gap, so the transition across the least direct gap doesn't describe the edge.", "The polarisations' onsets lie close together: their spread, from where one reaches 1 per μm to where all do, is 0.01 eV.", "Up to 8 eV, the mean ε₂, smoothed by 0.1 eV, has peaks of 8.7 at 1.2 eV, 13 at 2.8 eV and 12 at 4.4 eV.", "Light of 589 nm lies above the direct gap, so the index there is the real part of a complex one, which we haven't tested and which can change fast with the wavelength. The mean index rises by 0.4046 from 656 to 486 nm, for an Abbe number of 7.4, which doesn't count, since the crystal absorbs at or near those wavelengths.", "Sunlight (AM1.5G) offers 52.1 mA/cm² above the band gap of 0.89 eV, of which a film 500 nm thick on a mirror, with no reflection at its front, absorbs 44.5 by direct transitions. With only the radiative loss of a perfect absorber with that gap, a film's efficiency would be 24.5%. That is as uncertain as the absorption near the edge.", "The shift exceeds the gap that it corrects, so the strength of the absorption near the edge is uncertain. Where that absorption is strong, the index is uncertain too, even at long wavelengths. In a magnet one shift for all transitions is crude, and those within an ion's own shell, which colour many such crystals, are missing. If p, d or f levels of Ir form a band edge, spin–orbit coupling mixes them, which can brighten a weak or forbidden transition, though not one that parity forbids.", "The remaining notes are on the crystal's structure and ground state.", "The ground state's band edges weren't searched for again with spin–orbit coupling, so its gap with that may be too wide.", "In r²SCAN, a gap as narrow as this crystal's is often half the real one, or less."]}, "run_times": {"this_property": ["HSE06 single point with band energies (16 atoms, 24 k-points, bands at 8 k-points, spin-polarised): 1.7 min on 16 vCPUs (AMD EPYC).", "PBEsol+U single point (16 atoms, 8 k-points, spin-polarised): 32 s on 4 vCPUs (Intel Xeon).", "HSE06 single point (16 atoms, 24 k-points, spin-polarised): 80 s on 16 vCPUs (AMD EPYC).", "r²SCAN single point with independent-particle optics (16 atoms, 288 k-points, 220 bands, k·p interpolation between the k-points, spin-polarised): 4.7 min on 16 vCPUs (AMD EPYC).", "r²SCAN single point with independent-particle optics (16 atoms, 288 k-points, 1 k-point for the optics, 41 empty bands, spin-polarised): 2.1 min on 16 vCPUs (AMD EPYC).", "Together these used 2.7 vCPU-hours."]}}